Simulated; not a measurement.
{"material": "amorphous SiO₂/largely crystalline HfO₂ with an oxide layer of 75% Ta and 25% Zr", "family": "dipole layers between amorphous silica and largely crystalline hafnia", "design": {"dopant": "Zr", "codopant": "Ta", "share": 75}, "added_cations_1e14_per_cm2": {"Ta": 5.44, "Zr": 1.81}, "method": "Learned potentials made this structure. NEP89 quenched the two films, and PET-MAD relaxed them, and then, with every mass set to 25 u, melted the middle of the stack at 5000 K, held it at 3200 K for 4.5 ps, cooled it to 1400 K in 9 ps and then to 100 K, and relaxed it. r²SCAN at 500 eV (PAW, Γ point, dipole correction) then relaxed it for up to 12 steps, towards 0.12 eV/Å. Atoms tagged 0 stayed where the potentials put them, and those tagged 2 moved as one body. The undoped stacks' and crystalline oxides' values were calculated beforehand in the DFT code, with the same PAW files. A threshold shift is the vacuum step of a blank, which is the same stack with a layer of HfO₂, less this stack's.", "check_against_measurements": "This method missed its check: for six elements, differences between mean shifts were 0.32 V off, where 0.25 was allowed and predicting no change gives 0.44. That supports a large change's direction, and not its size. The other quantities are unchecked. No measured shift was compared for Zr.", "limits": "There is no silicon channel, gate metal or fixed charge, and the layer was put at the interface by hand. The potentials have no explicit long-range electrostatics. PET-MAD's energies favour large dipoles more than r²SCAN's do, so it probably exaggerates differences between layers. The slab's free faces can set its gap. The melt's height is fixed by an assumed volume for each oxide, which the added thickness mostly repeats.", "note": "This is one small glass. Its step scatters from glass to glass by 0.6 to 1.2 V, depending on the layer, so only the mean of many is a prediction. A state's shares are as the DFT code divides it among the atoms, and another division would give other shares.", "zero_of_the_shifts": "The blank only adds HfO₂ to HfO₂, which should shift nothing, yet its vacuum step lies 0.26 ± 0.05 V from that of the stack with no layer, for an unknown cause. So the zero of these shifts is unsure by about that much, and those from the blank were mostly more negative than the measured ones. This layer's mean shift is negative from the blank and positive from the stack with no layer, so the calculation doesn't show which way it moves a threshold.", "threshold_shift_of_all_cells_V": {"mean": -0.092, "standard_error": 0.071, "cells": 126, "mean_from_the_stack_with_no_layer": 0.18}, "r2SCAN": {"vacuum_step_hafnia_less_silica_eV": -2.084, "slab_gap_eV": 4.453, "highest_filled_state_shares": {"O": 0.96, "Si": 0.02, "Hf": 0.01, "Zr": 0.0, "Ta": 0.02}, "lowest_empty_state_shares": {"O": 0.39, "Si": 0.0, "Hf": 0.61, "Zr": 0.0, "Ta": 0.0}, "threshold_shift_V": 1.134, "largest_force_left_eV_per_angstrom": 0.093, "dopants": {"Ta": {"effective_coordination_number": 4.61, "oxygen_bond_angstrom": 1.908, "share_of_its_oxygens_on_Si": 0.18, "share_of_its_oxygens_on_Hf": 0.41}, "Zr": {"effective_coordination_number": 5.77, "oxygen_bond_angstrom": 2.106, "share_of_its_oxygens_on_Si": 0.17, "share_of_its_oxygens_on_Hf": 0.58}}, "Si_O_Si_bridges": 45, "oxygens_on_one_Si": 6, "O_O_bonds": 0}, "structure_from_the_learned_potentials": {"cell_angstrom": [10.5, 10.5, 30.0], "elements": "O O O O Si O O Si O O O Si O O Si O O Si O O O O O O O O O O Si O Si O Si O O Si O Si O O O O Si O Si O O Si O O Si Si Si O O Si O O O O O Si Si O Si Si O Si Si Si O O O O O O O O O O Hf Hf Hf Hf Hf O Hf O O Hf Hf O O O O O O O O Hf O O O Hf Hf O Hf O O Hf Hf O Hf O O Hf O O O O O O Hf O O Hf Hf Hf O O Hf Hf Hf O Hf O O O O O O O O O O O O O O O O Zr Ta O Ta O Zr Ta Ta O O Ta O O Ta O O O O O O", "tags": "010000101011000010001100101101100111011101101010101010001111111000110110212121212221211122121222221122121221111222212111122112112111222211111221111111111111111111111111111", "positions_angstrom": [[1.927, 1.31, 7.755], [8.801, 9.953, 12.734], [3.949, 4.829, 5.984], [0.362, 1.265, 5.634], [1.901, 1.433, 6.122], [4.692, 8.739, 5.5], [6.734, 6.954, 12.013], [2.369, 4.428, 6.114], [0.6, 9.842, 14.422], [0.579, 6.617, 7.558], [1.183, 5.647, 11.99], [2.767, 5.198, 12.12], [9.398, 4.539, 7.335], [5.057, 4.369, 8.184], [8.849, 8.543, 6.179], [2.846, 0.21, 5.608], [0.713, 9.05, 12.055], [0.757, 1.27, 8.871], [10.086, 7.746, 5.458], [2.122, 8.178, 5.979], [9.214, 1.351, 11.09], [8.944, 5.913, 11.613], [7.41, 8.107, 5.547], [7.438, 3.297, 8.56], [5.456, 2.584, 10.115], [5.612, 6.641, 6.793], [4.834, 7.874, 9.573], [2.338, 8.182, 10.195], [5.364, 5.053, 6.754], [10.063, 3.661, 11.872], [2.793, 1.961, 12.487], [6.166, 9.104, 7.618], [8.04, 3.655, 7.083], [1.231, 1.582, 12.15], [0.018, 5.138, 9.656], [8.758, 8.307, 9.336], [9.86, 1.13, 8.067], [10.155, 9.159, 13.283], [3.92, 1.199, 11.581], [0.697, 2.529, 9.841], [2.357, 2.89, 5.56], [8.169, 9.626, 10.097], [7.456, 6.156, 10.846], [6.804, 4.389, 6.272], [0.032, 2.24, 11.309], [1.598, 4.3, 7.569], [4.171, 8.096, 12.104], [5.981, 8.136, 6.31], [6.67, 0.709, 11.599], [1.528, 5.65, 5.359], [5.313, 1.121, 10.768], [9.491, 1.085, 6.48], [6.101, 3.799, 9.316], [8.904, 10.156, 6.028], [3.611, 9.394, 7.806], [0.962, 7.053, 6.04], [2.933, 3.584, 12.237], [10.242, 8.068, 9.909], [7.783, 7.046, 9.571], [0.977, 10.415, 9.755], [6.608, 4.88, 10.401], [8.189, 0.138, 11.391], [3.716, 7.486, 10.679], [8.875, 8.168, 7.754], [4.966, 9.235, 8.697], [0.256, 5.11, 8.073], [3.501, 5.868, 10.807], [10.342, 5.125, 11.258], [3.306, 9.262, 6.206], [0.967, 8.96, 10.47], [5.162, 0.026, 9.604], [8.444, 2.309, 6.26], [2.476, 6.599, 24.579], [2.564, 0.268, 21.041], [2.472, 1.35, 24.582], [0.522, 8.288, 18.835], [5.974, 9.039, 24.638], [5.25, 2.383, 18.441], [4.221, 1.389, 22.628], [8.699, 3.744, 17.134], [9.475, 5.228, 23.107], [4.224, 2.642, 24.212], [0.725, 7.891, 24.209], [9.541, 4.296, 19.066], [7.723, 7.892, 24.209], [1.077, 1.53, 15.788], [0.614, 7.002, 20.48], [9.505, 0.553, 20.816], [7.723, 1.392, 22.627], [0.724, 2.641, 24.21], [0.962, 1.513, 20.554], [2.475, 9.039, 24.641], [9.136, 2.583, 14.94], [0.726, 4.113, 22.821], [0.72, 1.39, 22.626], [2.475, 3.79, 24.639], [9.473, 6.596, 24.58], [7.722, 6.641, 22.625], [4.239, 10.228, 19.001], [7.289, 6.646, 17.261], [5.972, 6.598, 24.579], [9.474, 3.787, 24.633], [2.333, 5.471, 20.907], [2.477, 10.478, 23.113], [6.048, 9.3, 18.619], [5.974, 1.349, 24.582], [5.974, 5.228, 23.108], [2.219, 9.54, 16.844], [9.351, 8.216, 20.713], [7.759, 6.97, 20.551], [4.29, 1.29, 20.43], [7.724, 9.364, 22.822], [5.974, 10.478, 23.112], [9.475, 9.036, 24.633], [5.975, 3.79, 24.636], [7.518, 1.418, 20.593], [4.222, 6.639, 22.622], [2.738, 2.539, 19.895], [7.75, 5.605, 18.953], [3.628, 1.181, 16.317], [6.153, 10.48, 16.893], [4.224, 4.112, 22.822], [4.224, 7.89, 24.209], [3.69, 6.828, 15.672], [6.101, 5.468, 20.991], [7.725, 2.642, 24.21], [2.339, 9.271, 18.792], [6.107, 4.141, 19.414], [4.224, 9.362, 22.823], [5.789, 2.7, 20.818], [2.129, 4.29, 19.109], [4.048, 6.776, 20.506], [9.476, 10.477, 23.11], [0.728, 9.364, 22.823], [2.475, 5.227, 23.109], [7.724, 4.114, 22.82], [5.932, 0.15, 21.025], [9.387, 5.593, 20.916], [7.963, 3.087, 19.6], [5.671, 7.743, 17.329], [7.581, 0.019, 19.168], [9.475, 1.345, 24.582], [0.723, 6.638, 22.625], [0.264, 3.332, 20.321], [9.392, 0.641, 17.412], [3.49, 9.206, 14.458], [2.432, 8.047, 20.648], [2.987, 1.344, 13.936], [6.104, 7.474, 14.453], [2.819, 4.74, 17.261], [6.262, 2.782, 15.565], [9.537, 9.722, 19.041], [2.243, 0.032, 15.213], [3.419, 7.377, 18.521], [4.287, 7.591, 13.953], [5.846, 5.12, 17.291], [7.835, 6.66, 13.663], [10.099, 2.138, 16.636], [5.312, 1.587, 16.74], [3.432, 5.928, 13.389], [0.577, 5.666, 18.933], [7.824, 3.838, 15.328], [5.862, 7.875, 20.157], [9.495, 7.77, 13.797], [4.102, 6.088, 17.269], [8.168, 5.881, 15.676], [7.575, 4.605, 13.655], [4.219, 5.072, 19.309], [8.035, 8.156, 18.417], [0.9, 0.264, 19.012], [0.537, 3.227, 17.909]]}, "structure_after_r2SCAN": {"cell_angstrom": [10.5, 10.5, 30.0], "elements": "O O O O Si O O Si O O O Si O O Si O O Si O O O O O O O O O O Si O Si O Si O O Si O Si O O O O Si O Si O O Si O O Si Si Si O O Si O O O O O Si Si O Si Si O Si Si Si O O O O O O O O O O Hf Hf Hf Hf Hf O Hf O O Hf Hf O O O O O O O O Hf O O O Hf Hf O Hf O O Hf Hf O Hf O O Hf O O O O O O Hf O O Hf Hf Hf O O Hf Hf Hf O Hf O O O O O O O O O O O O O O O O Zr Ta O Ta O Zr Ta Ta O O Ta O O Ta O O O O O O", "tags": "010000101011000010001100101101100111011101101010101010001111111000110110212121212221211122121222221122121221111222212111122112112111222211111221111111111111111111111111111", "positions_angstrom": [[1.927, 1.31, 7.755], [8.684, 10.045, 12.725], [3.949, 4.829, 5.984], [0.362, 1.265, 5.634], [1.901, 1.433, 6.122], [4.692, 8.739, 5.5], [6.686, 6.951, 12.118], [2.369, 4.428, 6.114], [0.383, 10.077, 14.493], [0.579, 6.617, 7.558], [1.122, 5.728, 12.018], [2.692, 5.309, 12.246], [9.398, 4.539, 7.335], [5.057, 4.369, 8.184], [8.849, 8.543, 6.179], [2.846, 0.21, 5.608], [0.593, 9.114, 12.144], [0.757, 1.27, 8.871], [10.086, 7.746, 5.458], [2.122, 8.178, 5.979], [9.188, 1.408, 11.066], [8.92, 5.942, 11.623], [7.41, 8.107, 5.547], [7.438, 3.297, 8.56], [5.414, 2.618, 10.104], [5.612, 6.641, 6.793], [4.801, 7.935, 9.668], [2.3, 8.252, 10.338], [5.364, 5.053, 6.754], [10.062, 3.7, 11.851], [2.729, 2.06, 12.557], [6.166, 9.104, 7.618], [8.04, 3.655, 7.083], [1.216, 1.642, 12.107], [0.022, 5.171, 9.658], [8.732, 8.352, 9.34], [9.86, 1.13, 8.067], [10.012, 9.289, 13.348], [3.92, 1.31, 11.716], [0.685, 2.563, 9.8], [2.357, 2.89, 5.56], [8.149, 9.705, 10.056], [7.438, 6.196, 10.921], [6.804, 4.389, 6.272], [0.013, 2.29, 11.263], [1.598, 4.3, 7.569], [4.092, 8.222, 12.254], [5.981, 8.136, 6.31], [6.624, 0.77, 11.57], [1.528, 5.65, 5.359], [5.245, 1.168, 10.777], [9.491, 1.085, 6.48], [6.107, 3.824, 9.324], [8.904, 10.156, 6.028], [3.611, 9.394, 7.806], [0.962, 7.053, 6.04], [2.88, 3.694, 12.377], [10.21, 8.123, 9.944], [7.721, 7.141, 9.664], [0.961, 10.452, 9.809], [6.612, 4.915, 10.412], [8.137, 0.214, 11.346], [3.696, 7.588, 10.807], [8.875, 8.168, 7.754], [4.966, 9.235, 8.697], [0.256, 5.11, 8.073], [3.513, 5.971, 10.988], [10.308, 5.178, 11.257], [3.306, 9.262, 6.206], [0.909, 9.013, 10.559], [5.067, 0.048, 9.628], [8.444, 2.309, 6.26], [2.039, 7.004, 24.999], [2.138, 0.667, 21.494], [2.035, 1.754, 25.002], [0.098, 8.609, 19.18], [5.537, 9.444, 25.058], [4.789, 2.759, 18.765], [3.784, 1.794, 23.048], [8.43, 4.13, 17.495], [9.038, 5.632, 23.528], [3.788, 3.047, 24.632], [0.288, 8.296, 24.63], [9.134, 4.616, 19.469], [7.286, 8.297, 24.63], [0.758, 1.681, 16.148], [0.201, 7.364, 20.874], [9.085, 0.916, 21.227], [7.286, 1.796, 23.047], [0.288, 3.046, 24.631], [0.539, 1.854, 20.954], [2.038, 9.444, 25.062], [8.892, 2.873, 15.363], [0.289, 4.518, 23.242], [0.283, 1.795, 23.046], [2.038, 4.195, 25.06], [9.036, 7.001, 25.0], [7.285, 7.046, 23.045], [3.8, 10.549, 19.389], [6.905, 6.964, 17.644], [5.536, 7.003, 25.0], [9.038, 4.192, 25.053], [1.902, 5.855, 21.323], [2.04, 10.882, 23.533], [5.631, 9.638, 18.975], [5.537, 1.754, 25.002], [5.537, 5.633, 23.529], [1.901, 9.829, 17.077], [8.946, 8.573, 21.115], [7.342, 7.316, 20.951], [3.84, 1.62, 20.827], [7.287, 9.769, 23.242], [5.537, 10.883, 23.532], [9.038, 9.441, 25.053], [5.538, 4.194, 25.057], [7.088, 1.768, 21.0], [3.785, 7.044, 23.043], [2.309, 2.888, 20.292], [7.343, 5.94, 19.358], [3.376, 1.442, 16.452], [5.83, 10.875, 17.323], [3.787, 4.517, 23.242], [3.787, 8.295, 24.63], [3.509, 6.995, 15.913], [5.699, 5.827, 21.406], [7.288, 3.047, 24.63], [1.913, 9.573, 19.014], [5.673, 4.497, 19.821], [3.787, 9.767, 23.243], [5.343, 3.042, 21.18], [1.732, 4.65, 19.519], [3.617, 7.166, 20.896], [9.039, 10.882, 23.53], [0.291, 9.769, 23.243], [2.038, 5.632, 23.53], [7.287, 4.519, 23.241], [5.491, 0.525, 21.453], [8.956, 5.953, 21.333], [7.53, 3.419, 19.971], [5.304, 8.084, 17.666], [7.16, 0.328, 19.616], [9.038, 1.75, 25.003], [0.286, 7.043, 23.045], [-0.168, 3.677, 20.749], [9.017, 0.996, 17.84], [3.136, 9.345, 14.656], [2.01, 8.42, 20.989], [2.738, 1.495, 14.056], [5.836, 7.735, 14.549], [2.401, 5.105, 17.662], [6.011, 3.146, 15.952], [9.122, 10.054, 19.457], [1.972, 0.267, 15.38], [3.024, 7.726, 18.854], [4.016, 7.771, 14.119], [5.446, 5.466, 17.73], [7.599, 6.902, 13.878], [9.844, 2.412, 17.026], [4.973, 1.959, 17.073], [3.225, 6.08, 13.568], [0.156, 5.999, 19.347], [7.59, 4.165, 15.687], [5.432, 8.227, 20.536], [9.326, 7.93, 13.931], [3.715, 6.418, 17.61], [7.737, 6.23, 16.01], [7.522, 4.865, 13.961], [3.796, 5.444, 19.732], [7.626, 8.48, 18.818], [0.518, 0.568, 19.423], [0.212, 3.504, 18.346]]}, "run_times": ["melt and quench of 2 cells with the learned potential PET-MAD, 64 runs (171 atoms): 2,105 to 7,622 s each on 4 vCPUs (AMD EPYC, Intel Xeon).", "r²SCAN relaxation, 127 runs (171 atoms): 131 to 678 s each on 16 vCPUs (AMD EPYC, Intel Xeon).", "HSE06 single point, 4 runs (171 atoms): 549 to 724 s each on 16 vCPUs (AMD EPYC)."]}